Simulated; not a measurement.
{"formula": "La3RhPd2Sn3", "space_group": "P-62m", "property": "orbital make-up of the electronic states", "method": {"name": "r²SCAN, with Löwdin's projections of the states", "program": "our DFT code", "known_error": "In our tests on 61 crystals, our DFT code and VASP agreed within 0.05 eV on a centre and 1 point on a share nine times in ten, but another choice of orbitals often changes a share by 10 to 60% of itself, and typically moves a centre by 0.1 eV, or by 0.3 for an early metal's d and 0.7 for a metal's p."}, "notes": ["Our DFT code projects the states on free atoms' orbitals, made orthogonal by Löwdin's method, and our own script averages over energy, so counts and shares are approximate.", "A shell's centre is the mean energy of the middle 80% of its filled states, over all its element's atoms, and its marks are the means around their 10% and 90% points. Its count includes its share of the bonds, so a formally empty shell has one too.", "Energies are from the Fermi level, and states are counted down to −12 eV, or −17 for La 5d, Sn 5s and Sn 5p. A shell may have gaps between its marks, so its centre is a mean and needn't be a level. Weight in a distant band can pull a mark far out, and the centre too.", "Densities of states are of both spins, and are converged to about 5%, except beside narrow peaks and in dips. Those at the Fermi level are averaged over about 0.1 eV, so beside a steep edge they take in its tail.", "The rest of the states lies in shells that aren't named, such as most elements' outer s, or in no orbital, as between the atoms. Most metals' empty p shells aren't projected on, so their neighbours' counts and shares take in part of that weight.", "The d shell of La is wide enough to take in part of the neighbours' states, so its weight in the filled states and at the Fermi level can be too high.", "The f shell of La is empty in the free atom, so its count is mixed in from other states, and its weight in the filled states and at the Fermi level depends much on the projection.", "These states are calculated without spin–orbit coupling, which would split Sn 5p."], "values": {"filled_shells": {"La 5d": {"electrons_per_atom": 2.1, "centre_eV": -2.29, "lower_mark_eV": -5.8, "upper_mark_eV": -0.3}, "La 4f": {"electrons_per_atom": 0.2, "centre_eV": -1.73, "lower_mark_eV": -3.9, "upper_mark_eV": -0.3}, "Rh 4d": {"electrons_per_atom": 8.4, "centre_eV": -2.28, "lower_mark_eV": -3.8, "upper_mark_eV": -1.0}, "Pd 4d": {"electrons_per_atom": 9.2, "centre_eV": -3.32, "lower_mark_eV": -3.9, "upper_mark_eV": -2.4}, "Sn 5s": {"electrons_per_atom": 1.3, "centre_eV": -7.4, "lower_mark_eV": -9.0, "upper_mark_eV": -3.7}, "Sn 5p": {"electrons_per_atom": 2.7, "centre_eV": -2.4, "lower_mark_eV": -4.9, "upper_mark_eV": -0.4}}, "states_at_the_fermi_level_per_eV_per_atom": 0.34, "mean_states_per_eV_per_atom_in_ranges_from_the_fermi_level": {"−1.5 to 0 eV": 0.64, "−0.3 to 0 eV": 0.55, "0 to 0.3 eV": 0.27, "0 to 1.5 eV": 0.53}, "shares_at_the_fermi_level_percent": {"La 5d": 40, "Sn 5p": 29, "Rh 4d": 8, "Pd 4d": 6, "La 4f": 5, "Sn 5s": 1, "the rest": 10}, "states_at_the_fermi_level_per_eV_per_atom_of_its_element": {"La 5d": 0.4, "La 4f": 0.051, "Rh 4d": 0.25, "Pd 4d": 0.094, "Sn 5s": 0.013, "Sn 5p": 0.29}}, "structure": {"cell": {"a": 7.663, "c": 4.194}, "sites": [["La", "3f", 0.413, 0, 0], ["Rh", "1a", 0, 0, 0], ["Pd", "2d", "1/3", "2/3", 0.5], ["Sn", "3g", 0.7567, 0, 0.5]], "relaxed_in": "r²SCAN", "starting_structure": "a calculated one from the Open Quantum Materials Database"}, "ground_state": {"method": "r²SCAN", "program": "our DFT code", "energy_above_hull_meV_per_atom": 0, "magnetic_order": "none"}, "notes_on_the_results": {"notes": ["Within 1.5 eV of the Fermi level the density of states, per eV and atom and averaged over about 0.1 eV, is highest (0.88) at +1.30 eV. Within 1.5 eV of the Fermi level it is lowest (0.25) at +0.25 eV."]}, "run_times": {"this_property": ["Our DFT code, r²SCAN single point with density of states (9 atoms, 324 k-points, 1,600-point k-mesh for the density of states): 29 s on 16 vCPUs (AMD EPYC)."]}}